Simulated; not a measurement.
{"material": "amorphous Hf₀.₈Si₀.₂O₂ on monolayer WSe₂", "family": "amorphous insulators on monolayer channels", "design": {"channel": "WSe2", "host": "Hf", "guest": "Si", "share": 0.2, "nitrogen": 0}, "what": "one periodic stack of amorphous Hf₀.₈Si₀.₂O₂ and monolayer WSe₂, with two interfaces", "formula": "Hf32W12H8O84Se24Si8", "method": "A stack is periodic, with one perfect trigonal prismatic sheet of 12 formula units between the two faces of a film of the insulator. The film was melted and quenched alone by the learned potential PET-MAD, with every mass set to 25 u, and four hydrogens on each face, which extra anions balance (two H₂O in an oxide). Restraints kept it within 21 Å, the anions apart, and each hydrogen on an anion near its face. That potential, with D3's dispersion, laid the sheet on the film and set the stack's height. Then r²SCAN+rVV10 relaxed its atoms for up to about eight steps at Γ, and r²SCAN at one other k-point lined up the sheet and the film's middle by the potentials at their atoms. The insulator's edges are medians over 6 cells of the glass alone, which PET-MAD quenched and r²SCAN relaxed. They are from PBE0 with 1/ε∞ of exact exchange, in one snapshot of PET-MAD's zero-point and 300 K vibrations. The sheet is cut from the 2H crystal, as r²SCAN+rVV10 relaxes that. Its edges are the free sheet's in HSE06, each moved as spin–orbit coupling moves r²SCAN's. The code is our DFT code, but for the crystal, the spin–orbit shifts and the glass's ε∞, which are VASP's.", "check_against_measurements": {"summary": "This method failed its check, against 20 barriers for holes by photoemission on MoS₂ and WS₂ of one or more layers. A change of insulator was 1.31 eV off (root mean square), where 0.5 was allowed and predicting no change gives 1.28. The values were 1.0 eV off, and the worst, one each of TiO₂ and ZnO, 2.5 eV. Three changes of channel on silica were 0.95 eV off, against 0.57. Six conduction edges by internal photoemission were from 0.4 eV too low to 1.4 eV too high. These figures are from before hydrogen was tethered to the anions in the melt. The channel's gap, which the barrier for electrons subtracts, is unchecked, as are the density, the permittivity and the bonds.", "properties": {}}, "caveats": ["The barriers rest on the dipoles of the film's faces, which the potential and the assumed amount of hydrogen set, and the standard errors leave that out. The potential feels no long-range field, and nothing keeps a film unpolarised. So a stack's barriers are for the film's middle, between faces whose own can differ by 2 eV. An insulator that is grown on a sheet may meet it quite differently, and its screening of the sheet's gap isn't included.", "A stack has a gap if r²SCAN gives it over 0.3 eV at its one k-point. The others are averaged in, and the mean is unsound if they are the majority.", "By our own rule, a cell is partly crystallised if its cations' strongest Bragg peak is over half a perfect crystal's. Glassy ones have 0.15 to 0.4 of it, and some lie between.", "The hybrid's gaps of these glasses can miss those of real films by about 2 eV either way. Silica's is 9.9 eV against a measured 8.9 (Afanas'ev and Stesmans, 2000).", "The quick quench leaves defects in some films, such as molecules of water, or silicon with under four anions."], "this_stack": {"electron_barrier_ev": 1.423, "hole_barrier_ev": 3.412, "r2scan_gap_at_one_k_point_ev": 2.317}, "mean_of_all_stacks": {"electron_barrier_ev": 1.474, "hole_barrier_ev": 3.362, "percent_with_a_gap": 100.0}, "partly_crystallised": false, "strongest_bragg_peak_of_the_cations": 0.231, "closest_pair_across_without_hydrogen": {"atoms": "Se–O", "angstrom": 3.19}, "hydrogens_on_no_anion": 0, "oxygens_with_two_or_more_hydrogens": 0, "silicons_with_under_four_anions": 0, "quench_ps": 14.1, "structure_from_learned_potential": {"lattice_angstrom": [[11.424, 0.0, 0.0], [-5.712, 9.894, 0.0], [0.0, 0.0, 25.516]], "sites_fractional": [["W", 0.1472, 0.644, 0.0636], ["Se", 0.8139, 0.3107, 0.9986], ["Se", 0.8143, 0.3103, 0.1294], ["W", 0.3147, 0.9776, 0.0634], ["Se", 0.98, 0.6427, 0.9983], ["Se", 0.9813, 0.6454, 0.1288], ["W", 0.1469, 0.1452, 0.0629], ["Se", 0.8116, 0.8092, 0.9989], ["Se", 0.8144, 0.8113, 0.1287], ["W", 0.3134, 0.4779, 0.0639], ["Se", 0.9798, 0.1443, 0.9981], ["Se", 0.9808, 0.1443, 0.1286], ["W", 0.4795, 0.8104, 0.064], ["Se", 0.1473, 0.4773, 0.9983], ["Se", 0.1469, 0.4779, 0.129], ["W", 0.4808, 0.3104, 0.0643], ["Se", 0.1477, 0.9777, 0.9982], ["Se", 0.1456, 0.9769, 0.1267], ["W", 0.6464, 0.6434, 0.0644], ["Se", 0.3153, 0.3121, 0.9986], ["Se", 0.313, 0.3102, 0.1287], ["W", 0.8137, 0.9777, 0.0637], ["Se", 0.4809, 0.6441, 0.9989], ["Se", 0.4798, 0.6443, 0.1293], ["W", 0.6473, 0.1445, 0.064], ["Se", 0.3141, 0.8107, 0.9983], ["Se", 0.3132, 0.8115, 0.1289], ["W", 0.8147, 0.4769, 0.0644], ["Se", 0.4814, 0.1449, 0.9986], ["Se", 0.4798, 0.1432, 0.1292], ["W", 0.9794, 0.8095, 0.0628], ["Se", 0.648, 0.4767, 0.0], ["Se", 0.6474, 0.4771, 0.1295], ["W", 0.9806, 0.3112, 0.0637], ["Se", 0.6462, 0.977, 0.9992], ["Se", 0.647, 0.9774, 0.129], ["Hf", 0.7579, 0.7142, 0.7591], ["O", 0.2813, 0.2238, 0.5763], ["O", 0.7244, 0.5702, 0.5022], ["O", 0.4487, 0.3491, 0.8328], ["O", 0.956, 0.9329, 0.8921], ["Hf", 0.4213, 0.8063, 0.355], ["O", 0.0951, 0.6468, 0.7601], ["O", 0.6808, 0.8652, 0.506], ["O", 0.5649, 0.3805, 0.5982], ["O", 0.2252, 0.0533, 0.8434], ["Si", 0.0134, 0.2374, 0.5395], ["Hf", 0.0917, 0.5097, 0.4742], ["O", 0.2011, 0.9082, 0.5965], ["Hf", 0.811, 0.764, 0.5397], ["O", 0.981, 0.8044, 0.7802], ["Hf", 0.1272, 0.519, 0.7159], ["O", 0.3851, 0.3165, 0.7247], ["O", 0.6176, 0.9405, 0.3531], ["Hf", 0.4136, 0.2683, 0.4068], ["Hf", 0.7149, 0.8934, 0.419], ["O", 0.8446, 0.9054, 0.5961], ["O", 0.4243, 0.9013, 0.6746], ["Si", 0.4695, 0.1613, 0.4961], ["O", 0.1932, 0.0904, 0.6606], ["O", 0.1212, 0.8221, 0.3358], ["Hf", 0.8701, 0.2508, 0.4236], ["O", 0.8138, 0.7911, 0.6847], ["O", 0.8017, 0.2825, 0.802], ["O", 0.3856, 0.6262, 0.3351], ["O", 0.0745, 0.1461, 0.5126], ["O", 0.0053, 0.1772, 0.5988], ["Hf", 0.1011, 0.0636, 0.5865], ["O", 0.1074, 0.6807, 0.522], ["O", 0.0878, 0.7964, 0.6848], ["O", 0.3788, 0.9133, 0.4056], ["O", 0.0173, 0.9031, 0.5335], ["O", 0.3823, 0.4531, 0.6472], ["O", 0.9645, 0.2481, 0.3467], ["Hf", 0.9128, 0.2359, 0.6641], ["Si", 0.0662, 0.7416, 0.3901], ["O", 0.1035, 0.4037, 0.5424], ["O", 0.6069, 0.5822, 0.7046], ["Hf", 0.0161, 0.9822, 0.82], ["O", 0.7789, 0.0638, 0.8827], ["O", 0.8294, 0.282, 0.6038], ["Hf", 0.5344, 0.0563, 0.7332], ["Hf", 0.5771, 0.1069, 0.3658], ["Hf", 0.4125, 0.5074, 0.7276], ["O", 0.697, 0.3955, 0.6729], ["O", 0.5876, 0.1788, 0.5369], ["Hf", 0.4742, 0.5746, 0.3888], ["Hf", 0.278, 0.8394, 0.4727], ["Si", 0.5077, 0.8637, 0.6313], ["O", 0.9612, 0.2109, 0.7446], ["O", 0.3793, 0.5224, 0.5496], ["O", 0.6123, 0.8249, 0.6585], ["O", 0.6419, 0.6388, 0.5845], ["O", 0.7107, 0.5195, 0.8002], ["Hf", 0.4667, 0.7107, 0.5096], ["O", 0.6796, 0.7164, 0.3788], ["Hf", 0.0761, 0.7121, 0.5949], ["Si", 0.5749, 0.4999, 0.8315], ["O", 0.926, 0.4058, 0.7091], ["Hf", 0.3612, 0.1887, 0.7842], ["O", 0.4504, 0.2962, 0.4916], ["Hf", 0.8065, 0.1132, 0.8072], ["Hf", 0.6614, 0.0401, 0.522], ["O", 0.61, 0.1355, 0.2874], ["O", 0.6177, 0.9947, 0.7823], ["O", 0.5041, 0.7591, 0.4235], ["O", 0.6966, 0.175, 0.6904], ["Hf", 0.7458, 0.6109, 0.4245], ["O", 0.3256, 0.026, 0.5013], ["O", 0.8224, 0.9009, 0.7905], ["O", 0.4675, 0.8977, 0.5064], ["Hf", 0.2682, 0.9634, 0.67], ["O", 0.11, 0.8592, 0.4364], ["O", 0.3193, 0.3749, 0.3809], ["Si", 0.0138, 0.7164, 0.7377], ["Hf", 0.7174, 0.5714, 0.6458], ["O", 0.8683, 0.1812, 0.5097], ["O", 0.5576, 0.2318, 0.7653], ["O", 0.5251, 0.1782, 0.4359], ["O", 0.2084, 0.1395, 0.4241], ["O", 0.1466, 0.1142, 0.3218], ["Hf", 0.7586, 0.3852, 0.7502], ["Hf", 0.1192, 0.2227, 0.3764], ["O", 0.1424, 0.6096, 0.6371], ["O", 0.8977, 0.4142, 0.4602], ["O", 0.3301, 0.6102, 0.6965], ["O", 0.0166, 0.1699, 0.8317], ["O", 0.6108, 0.5589, 0.8909], ["O", 0.9061, 0.6392, 0.3888], ["O", 0.692, 0.0619, 0.4398], ["O", 0.934, 0.0511, 0.4139], ["Hf", 0.0435, 0.9896, 0.4607], ["Si", 0.0962, 0.2457, 0.7764], ["Hf", 0.3763, 0.2724, 0.6436], ["O", 0.2917, 0.6557, 0.4809], ["Hf", 0.5225, 0.4712, 0.5353], ["Hf", 0.2683, 0.5251, 0.6131], ["O", 0.4162, 0.1557, 0.3476], ["O", 0.2047, 0.4077, 0.7665], ["O", 0.8426, 0.0401, 0.6772], ["O", 0.2633, 0.0277, 0.2362], ["Hf", 0.2442, 0.0111, 0.3118], ["O", 0.8561, 0.6064, 0.721], ["O", 0.7489, 0.267, 0.3736], ["O", 0.5453, 0.6033, 0.7948], ["O", 0.3329, 0.0135, 0.747], ["O", 0.5162, 0.577, 0.4689], ["O", 0.4508, 0.1408, 0.6523], ["O", 0.5754, 0.4555, 0.3922], ["O", 0.1594, 0.1457, 0.7672], ["O", 0.116, 0.3796, 0.6601], ["O", 0.0826, 0.3506, 0.4323], ["O", 0.8419, 0.8125, 0.4571], ["O", 0.8821, 0.6669, 0.5961], ["Si", 0.7771, 0.8939, 0.6536], ["O", 0.3867, 0.9211, 0.3006], ["O", 0.6047, 0.0048, 0.5992], ["Hf", 0.6468, 0.241, 0.62], ["O", 0.1439, 0.6649, 0.4128], ["O", 0.4106, 0.7367, 0.5927], ["H", 0.6678, 0.2257, 0.2749], ["H", 0.4573, 0.9816, 0.2759], ["H", 0.2324, 0.0809, 0.2182], ["H", 0.9019, 0.2039, 0.3185], ["H", 0.8971, 0.9677, 0.9024], ["H", 0.6891, 0.0178, 0.897], ["H", 0.2449, 0.0377, 0.8785], ["H", 0.688, 0.6474, 0.8959]]}, "structure_after_r2scan": {"lattice_angstrom": [[11.424, 0.0, 0.0], [-5.712, 9.894, 0.0], [0.0, 0.0, 25.516]], "sites_fractional": [["W", 0.1184, 0.5567, 0.064], ["Se", 0.7852, 0.2239, 0.9986], ["Se", 0.7852, 0.2231, 0.1298], ["W", 0.2851, 0.8899, 0.0642], ["Se", 0.9514, 0.5557, 0.9984], ["Se", 0.9522, 0.5574, 0.1294], ["W", 0.118, 0.0555, 0.0637], ["Se", 0.7845, 0.7224, 0.9983], ["Se", 0.7851, 0.723, 0.1289], ["W", 0.2849, 0.3906, 0.0637], ["Se", 0.9519, 0.0576, 0.9988], ["Se", 0.9517, 0.0562, 0.1293], ["W", 0.4515, 0.723, 0.0642], ["Se", 0.118, 0.39, 0.9983], ["Se", 0.1184, 0.3902, 0.1294], ["W", 0.4521, 0.2227, 0.0641], ["Se", 0.1195, 0.8897, 0.9982], ["Se", 0.1175, 0.8888, 0.1293], ["W", 0.6176, 0.5557, 0.0639], ["Se", 0.2853, 0.2232, 0.9984], ["Se", 0.2847, 0.2236, 0.1286], ["W", 0.785, 0.89, 0.0638], ["Se", 0.4513, 0.5568, 0.9984], ["Se", 0.4515, 0.5564, 0.1295], ["W", 0.6187, 0.057, 0.0641], ["Se", 0.2852, 0.7234, 0.9986], ["Se", 0.285, 0.7232, 0.1296], ["W", 0.7853, 0.3897, 0.0644], ["Se", 0.4518, 0.0564, 0.9986], ["Se", 0.4519, 0.0563, 0.1298], ["W", 0.952, 0.7231, 0.0635], ["Se", 0.6187, 0.3886, 0.999], ["Se", 0.6182, 0.3897, 0.1297], ["W", 0.9516, 0.2235, 0.064], ["Se", 0.6178, 0.8897, 0.9987], ["Se", 0.6187, 0.89, 0.1294], ["Hf", 0.7772, 0.7308, 0.7591], ["O", 0.2405, 0.2954, 0.5882], ["O", 0.7437, 0.5876, 0.5026], ["O", 0.4466, 0.387, 0.8069], ["O", 0.9793, 0.9207, 0.8886], ["Hf", 0.378, 0.8207, 0.3683], ["O", 0.1181, 0.6691, 0.7542], ["O", 0.6846, 0.918, 0.4943], ["O", 0.5732, 0.407, 0.5974], ["O", 0.2453, 0.0705, 0.8365], ["Si", 0.0066, 0.278, 0.532], ["Hf", 0.1005, 0.554, 0.4691], ["O", 0.2506, 0.8731, 0.5858], ["Hf", 0.8595, 0.7705, 0.545], ["O", 0.0038, 0.8255, 0.7726], ["Hf", 0.1523, 0.5318, 0.7181], ["O", 0.3765, 0.3107, 0.7122], ["O", 0.5889, 0.9598, 0.358], ["Hf", 0.4144, 0.3082, 0.4098], ["Hf", 0.7065, 0.9372, 0.413], ["O", 0.8515, 0.9188, 0.5903], ["O", 0.4526, 0.9312, 0.6694], ["Si", 0.4797, 0.208, 0.4997], ["O", 0.2018, 0.0877, 0.6404], ["O", 0.1208, 0.8824, 0.3436], ["Hf", 0.8623, 0.3037, 0.4181], ["O", 0.8264, 0.8032, 0.6825], ["O", 0.7985, 0.2822, 0.802], ["O", 0.3837, 0.6615, 0.3387], ["O", 0.0593, 0.1729, 0.5135], ["O", 0.9641, 0.2121, 0.5901], ["Hf", 0.0616, 0.0985, 0.5936], ["O", 0.0767, 0.6917, 0.5203], ["O", 0.1064, 0.8044, 0.6749], ["O", 0.3738, 0.9479, 0.4215], ["O", 0.0509, 0.9515, 0.542], ["O", 0.4122, 0.4859, 0.6492], ["O", 0.9521, 0.2693, 0.3488], ["Hf", 0.9185, 0.2595, 0.6648], ["Si", 0.0778, 0.7864, 0.3942], ["O", 0.1118, 0.4401, 0.537], ["O", 0.6217, 0.5968, 0.7089], ["Hf", 0.0294, 0.9913, 0.8181], ["O", 0.7791, 0.0654, 0.8842], ["O", 0.853, 0.3504, 0.6111], ["Hf", 0.5455, 0.0675, 0.7323], ["Hf", 0.5637, 0.1329, 0.3679], ["Hf", 0.4282, 0.5091, 0.7333], ["O", 0.6889, 0.403, 0.6779], ["O", 0.6066, 0.2263, 0.5353], ["Hf", 0.4795, 0.6137, 0.3897], ["Hf", 0.2797, 0.8874, 0.494], ["Si", 0.5503, 0.909, 0.6284], ["O", 0.9506, 0.207, 0.7442], ["O", 0.3987, 0.5576, 0.5457], ["O", 0.6603, 0.8936, 0.6641], ["O", 0.6763, 0.6693, 0.5861], ["O", 0.726, 0.5278, 0.7997], ["Hf", 0.4782, 0.7533, 0.5102], ["O", 0.6879, 0.7623, 0.3822], ["Hf", 0.0901, 0.6942, 0.5978], ["Si", 0.5883, 0.513, 0.8277], ["O", 0.9423, 0.4224, 0.7133], ["Hf", 0.3631, 0.193, 0.7734], ["O", 0.4529, 0.3376, 0.4961], ["Hf", 0.8075, 0.1146, 0.8093], ["Hf", 0.6701, 0.0809, 0.5165], ["O", 0.5978, 0.1501, 0.2891], ["O", 0.6218, 0.9992, 0.7813], ["O", 0.4865, 0.7801, 0.4263], ["O", 0.7074, 0.1883, 0.6892], ["Hf", 0.7527, 0.6513, 0.4272], ["O", 0.3377, 0.0803, 0.5152], ["O", 0.8386, 0.9175, 0.7885], ["O", 0.4758, 0.9414, 0.5127], ["Hf", 0.2897, 0.9753, 0.6545], ["O", 0.119, 0.8874, 0.4461], ["O", 0.3175, 0.4145, 0.391], ["Si", 0.0334, 0.7336, 0.7306], ["Hf", 0.7259, 0.5838, 0.6484], ["O", 0.8693, 0.2385, 0.5006], ["O", 0.5604, 0.2386, 0.7651], ["O", 0.52, 0.2144, 0.4386], ["O", 0.206, 0.1676, 0.4259], ["O", 0.1546, 0.1721, 0.3214], ["Hf", 0.7697, 0.3959, 0.751], ["Hf", 0.1138, 0.2531, 0.3816], ["O", 0.177, 0.608, 0.6367], ["O", 0.9089, 0.4738, 0.4532], ["O", 0.3533, 0.6222, 0.7125], ["O", 0.0222, 0.1719, 0.8302], ["O", 0.5932, 0.5128, 0.8907], ["O", 0.9171, 0.685, 0.3923], ["O", 0.6906, 0.1125, 0.4345], ["O", 0.931, 0.0676, 0.4147], ["Hf", 0.0449, 0.0178, 0.4656], ["Si", 0.0913, 0.2443, 0.7732], ["Hf", 0.3772, 0.2896, 0.6346], ["O", 0.2904, 0.7021, 0.4932], ["Hf", 0.5526, 0.5201, 0.5343], ["Hf", 0.2737, 0.5043, 0.6088], ["O", 0.4151, 0.1981, 0.3496], ["O", 0.2011, 0.405, 0.7674], ["O", 0.9274, 0.0705, 0.6654], ["O", 0.2577, 0.0571, 0.2373], ["Hf", 0.2431, 0.0613, 0.3125], ["O", 0.8727, 0.6213, 0.7184], ["O", 0.7322, 0.3064, 0.3698], ["O", 0.5866, 0.6424, 0.8], ["O", 0.3408, 0.0267, 0.7338], ["O", 0.5545, 0.6328, 0.4706], ["O", 0.4553, 0.1584, 0.6387], ["O", 0.5778, 0.4936, 0.3937], ["O", 0.157, 0.1476, 0.7607], ["O", 0.1243, 0.3783, 0.6641], ["O", 0.0782, 0.3879, 0.4294], ["O", 0.8615, 0.8342, 0.4687], ["O", 0.9019, 0.6697, 0.603], ["Si", 0.8101, 0.9188, 0.652], ["O", 0.373, 0.9534, 0.3134], ["O", 0.643, 0.0551, 0.597], ["Hf", 0.6598, 0.2692, 0.6182], ["O", 0.16, 0.7013, 0.4021], ["O", 0.4676, 0.7789, 0.5917], ["H", 0.653, 0.2385, 0.2746], ["H", 0.4397, 0.9954, 0.285], ["H", 0.2554, 0.1183, 0.212], ["H", 0.8974, 0.2308, 0.318], ["H", 0.9281, 0.9453, 0.9117], ["H", 0.6912, 0.0119, 0.8995], ["H", 0.2699, 0.0434, 0.8685], ["H", 0.6734, 0.5809, 0.9082]]}, "definitions": "The barrier for holes is the channel's valence edge less the insulator's, and that for electrons is the insulator's conduction edge less the channel's. By our own rule, the glass's valence edge passes over one filled level for every 20 anions, which in oxides usually puts it 0.2 to 0.7 eV under the highest, and with nitrogen can put it further. Its conduction edge passes over up to as many empty levels that are spread over fewer than ten atoms.", "run_times": ["r²SCAN and HSE06 on the channel in our DFT code, 2 runs (3 to 12 atoms): 24 to 45 s each on 16 vCPUs (AMD EPYC, Intel Xeon).", "melt, quench and vibrations of the glass with PET-MAD, 6 runs (105 atoms): 2,193 to 2,435 s each on 4 vCPUs (AMD EPYC).", "r²SCAN relaxation of the glass in our DFT code, 6 runs (105 atoms): 224 to 977 s each on 16 vCPUs (AMD EPYC, Intel Xeon).", "levels of the glass in our DFT code, once with HSE06 and twice with dielectric-dependent PBE0, 6 runs (105 atoms): 405 to 776 s each on 16 vCPUs (AMD EPYC, Intel Xeon).", "melt and quench of the film with PET-MAD, 16 runs (132 atoms): 1,550 to 3,351 s each on 4 vCPUs (AMD EPYC).", "relaxation of the sheet on the film with PET-MAD and D3, 16 runs (168 atoms): 387 to 884 s each on 4 vCPUs (AMD EPYC).", "r²SCAN+rVV10 relaxation of the stack in our DFT code, 15 runs (168 atoms): 100 to 203 s each on 16 vCPUs (AMD EPYC, Intel Xeon).", "r²SCAN+rVV10 relaxation of the stack in our DFT code, with no result as it stopped with an error, 2 runs: 233 to 265 s each on 16 vCPUs (AMD EPYC, Intel Xeon)."]}